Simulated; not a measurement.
{"formula": "VMoO5", "space_group": "P4/n", "property": "the gap and the moments in a hybrid functional", "method": {"name": "a hybrid functional, starting from the crystal as relaxed in r²SCAN+U+rVV10 (U = 1 eV on V and 2.7 eV on Mo)", "program": "dft", "settings": {"hybrid": "PBE0"}, "run_in": "PBE0", "as_run": ["The DFT code calculated the crystal as relaxed in r²SCAN+U+rVV10, with no atom moved and in its magnetic order, in PBE0, which has 25% exact exchange at every range, with the rest of exchange and correlation from PBE."], "in_general": "Bands and any moments are made self-consistent in the hybrid from the ground state's magnetic order, with atoms held and without spin–orbit coupling. The less a crystal screens, the more exact exchange it needs. In our tests against 125 nonmagnetic solids' measured gaps, HSE06 was mostly nearer where PBE0 gave under 5 eV, which averaged 0.5 too wide. PBE0 was nearer above. Beyond 6.5 eV both fell short. The DFT code gives the levels and the moments, and our own scripts find the band edges among them."}, "structure": {"origin_choice": 2, "cell": {"a": 6.552, "c": 4.127}, "sites": [["V", "2c", 0.25, 0.25, 0.3434], ["Mo", "2a", 0.25, 0.75, 0], ["O", "2c", 0.25, 0.25, 0.7325], ["O", "8g", 0.0367, 0.6911, 0.7563]], "relaxed_in": "r²SCAN+U+rVV10 (U = 1 eV on V and 2.7 eV on Mo)", "starting_structure": "a measured one from the Crystallography Open Database"}, "values": {"band_gap_by_PBE0_in_eV": 3.93}, "notes_on_the_results": {"notes": ["The DFT code calculated the crystal as relaxed in r²SCAN+U+rVV10, with no atom moved and in its magnetic order, in PBE0, which has 25% exact exchange at every range, with the rest of exchange and correlation from PBE.", "Band gap (PBE0): 3.93 eV, indirect, from A to M. The least direct gap is 3.95 eV, at M. r²SCAN+U+rVV10's own gap is 1.81 eV, and direct.", "Moments in PBE0: V 0.69 (0.67 before) μB, with a net moment of 0.00 μB per formula unit."]}, "run_times": {"this_calculation": ["PBE0 single point with band energies, 2 runs (14 atoms, 54 k-points, spin-polarised): 48 s (bands at 1 k-point) and 88 s (bands at 5 k-points) on 16 vCPUs (AMD EPYC)."]}}